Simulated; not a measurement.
{"formula": "Li2PdSb", "space_group": "F-43m", "property": "optical response and colour of a metal", "method": {"name": "r²SCAN", "program": "dft", "known_error": "In our tests on 21 metals, its reflectance near 633 nm missed the measured one by 4 percentage points in the median, but by 19 to 28 in copper, TiN and AuAl₂, and in an earlier test by 38 in VN."}, "notes": ["The spectrum is that of independent particles, without local fields or spin–orbit coupling. The free electrons' damping isn't calculated, but taken as 0.1 eV. The transitions between bands are smeared by 0.1 eV, and their lifetimes, which would smooth peaks and dips, are left out.", "A reflectance is a flat surface's at normal incidence, and the colour is that of its mirror reflection in daylight. They and ε are means over polarisations. The film is free-standing and has that mean ε, and the sunlight is AM1.5G. The sphere is far smaller than the wavelength, and a value for a range is a mean over photon energy. The dip is the lowest clear local minimum from 390 to 750 nm, and its place is only rough.", "The lowest plasmon is taken as the first energy at which ε₁ rises through zero with an ε₂ under 2, or under 5 if that zero is sharp. The strongest peak of energy loss can lie far higher."], "structure": {"cell": {"a": 6.343}, "sites": [["Li", "4a", 0, 0, 0], ["Li", "4c", 0.25, 0.25, 0.25], ["Pd", "4b", 0.5, 0.5, 0.5], ["Sb", "4d", 0.75, 0.75, 0.75]], "relaxed_in": "r²SCAN", "starting_structure": "a calculated one from the Materials Project"}, "values": {"unscreened_plasma_energy_of_free_electrons_eV": 6.01, "lowest_plasmon_eV": 2.13, "interband_onset_eV": null, "width_of_clear_window_above_plasmon_eV": 0.56, "reflectance_percent": {"450 nm": 21, "550 nm": 5, "633 nm": 66, "650 nm": 74}, "permittivity_at_633_nm": {"ε1": -2.1, "ε2": 1.0}, "dip_in_reflectance": {"wavelength_nm": 540, "reflectance_percent": 5}, "interband_ε2": {"0.5 eV": 28, "0.75 eV": 5.2, "1 eV": 2.0, "1.25 eV": 1.2, "1.5 eV": 0.94, "2 eV": 0.57, "3 eV": 4.4, "5 eV": 7.4}, "plasmonic_quality_−ε1/ε2_at_633_nm": 2.1, "colour_CIELAB": {"L*": 49, "a*": 60, "b*": -3, "C*": 60}, "sunlight_absorbed_by_an_opaque_piece_percent": 36, "daylight_through_a_10_nm_film_percent": 88, "absorption_of_a_small_sphere_in_water_um2_per_um3": {"400 to 700 nm": 28, "700 to 1350 nm": 7.9}, "mean_interband_ε2_from_800_to_2500_nm": 4.7}, "ground_state": {"method": "r²SCAN", "program": "dft", "energy_above_hull_meV_per_atom": 0, "magnetic_order": "none"}, "notes_on_the_results": {"notes": ["With the transitions between bands, the lowest plasmon lies at 2.13 eV, where the mean ε₁ rises through zero and ε₂, with the free electrons' part, is 1.1.", "Up to 8 eV, the mean ε₂ of the transitions between bands has local peaks of 13 at 4.2 eV and 10 at 7.0 eV. It is already over 1 at 0.3 eV, the lowest energy that is looked at, so no onset is given. But it falls under 1 higher up. Counting only energies below 5 eV, it stays there longest from 1.44 eV, and that stretch ends at 2.69 eV. It stays under 1 from the plasmon up to 2.69 eV, which is a clear window of 0.56 eV.", "Between 0.5 and 5 eV, a small sphere of it in water absorbs with its most prominent peak at 1.86 eV, where its cross-section for each volume is 187 μm² per μm³ and ε is −3.6 + 1.1i. The sphere's plasmon needs ε₁ near −3.5 and a small ε₂."]}, "run_times": {"this_property": ["r²SCAN single point with independent-particle optics (4 atoms, 1,024 k-points, 25 empty bands): 26 s on 4 vCPUs (AMD EPYC)."]}}